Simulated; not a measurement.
{"formula": "CsKGeS3", "space_group": "C2/m", "property": "band gap", "method": {"name": "HSE06, without phonons or spin–orbit coupling, but for the values that name the coupling", "program": "dft", "known_error": "In our tests on 150 semiconductors to which it gave 1 to 4 eV, HSE06 missed the measured gap by 0.3 eV on average, and was up to about 1 eV too narrow in ionic ones."}, "notes": ["Coordinates of k are in the reciprocal axes of the conventional cell."], "values": {"band_gap_eV": 3.36, "gap_type": "indirect", "valence_top_at": "zone-boundary point k = (1, 0, 0)", "conduction_bottom_at": "zone-boundary point k = (1, 0, −0.5)", "least_direct_gap_eV": 3.45, "least_direct_gap_at": "zone-boundary point k = (1, 0, −0.5)", "band_gap_with_spin_orbit_eV": 3.36}, "structure": {"cell": {"a": 13.515, "b": 6.918, "c": 9.805, "beta": 127.63}, "sites": [["Cs", "4i", 0.1979, 0, 0.8195], ["K", "4i", 0.4192, 0, 0.6405], ["Ge", "4i", 0.1253, 0, 0.1913], ["S", "4g", 0, 0.2423, 0], ["S", "4i", 0.123, 0, 0.4088], ["S", "4i", 0.3072, 0, 0.2489]], "relaxed_in": "r²SCAN+rVV10", "starting_structure": "a calculated one, made by putting other elements into a structure from the Materials Project or the Crystallography Open Database and relaxing it with the learned potential PET-OMat"}, "ground_state": {"method": "r²SCAN+rVV10", "program": "dft", "energy_above_hull_meV_per_atom": 0, "band_gap_eV": 2.6, "magnetic_order": "none"}, "notes_on_the_results": {"notes": ["Spin–orbit coupling doesn't change the gap in r²SCAN on this structure, and so is taken not to change HSE06's."]}, "run_times": {"this_property": ["HSE06 single point with band energies (12 atoms, 36 k-points, bands at 3 k-points): 20 s on 16 vCPUs (AMD EPYC).", "r²SCAN single point, 2 runs (12 atoms): 13 s (36 k-points) and 30 s (108 k-points) on 4 vCPUs (Intel Xeon).", "r²SCAN single point with band energies (12 atoms, 36 k-points, bands at 62 k-points): 12 s on 16 vCPUs (Intel Xeon).", "r²SCAN single point with band energies (12 atoms, 36 k-points, bands at 10 k-points): 16 s on 4 vCPUs (Intel Xeon).", "r²SCAN+SOC single point with band energies (12 atoms, 36 k-points, with a search for the band edges over many further k-points): 17 s on 16 vCPUs (Intel Xeon).", "Together these used 17 vCPU-minutes.", "Of these, the runs added for a study of the band edges with spin–orbit coupling (methods run: r²SCAN, r²SCAN+SOC) used 12 vCPU-minutes.", "A calculation may also rest on runs that weren't added for it."]}}